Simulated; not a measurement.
{"formula": "RbY(TeO3)2", "space_group": "Pnma", "property": "relaxed structure and ground state", "method": {"name": "PBE+D3", "program": "dft", "in_general": "The crystal is relaxed with density functional theory in a plane-wave PAW code, using PBE+D3, with spin. That is PBE, a GGA functional, with the D3(BJ) correction for dispersion forces. DFT starts from a learned potential's guess (PET-MAD or PET-OMat) where that lies near the starting structure, and from the starting structure too where the guess goes far. A few collinear magnetic orders are tried wherever a moment survives, and the relaxation keeps the starting symmetry unless such an order lowers it. All this is at 0 K, for perfectly ordered crystals, without zero-point energy, spin–orbit coupling or a Hubbard U."}, "structure": {"cell": {"a": 13.63, "b": 6.101, "c": 8.643}, "sites": [["Rb", "4c", 0.1365, 0.25, 0.0096], ["Y", "4c", 0.4098, 0.25, 0.7844], ["Te", "4c", 0.1921, 0.25, 0.5034], ["Te", "4c", 0.4189, 0.25, 0.2165], ["O", "4c", 0.3276, 0.25, 0.555], ["O", "4c", 0.4796, 0.25, 0.0202], ["O", "8d", 0.0128, 0.5118, 0.8034], ["O", "8d", 0.1974, 0.0127, 0.3641]], "relaxed_in": "PBE+D3", "starting_structure": "a measured one from the Crystallography Open Database", "before_relaxation": {"space_group": "Pnma", "cell": {"a": 13.728, "b": 6.041, "c": 8.632}, "sites": [["Rb", "4c", 0.1349, 0.25, 0.0065], ["Y", "4c", 0.4079, 0.25, 0.7876], ["Te", "4c", 0.1952, 0.25, 0.5048], ["Te", "4c", 0.4224, 0.25, 0.2177], ["O", "4c", 0.3275, 0.25, 0.5574], ["O", "4c", 0.4779, 0.25, 0.0215], ["O", "8d", 0.0092, 0.5141, 0.8013], ["O", "8d", 0.1981, 0.0138, 0.3682]]}}, "values": {"volume_Å3_per_atom": 17.97, "density_g_per_cm3": 4.86, "formation_energy_eV_per_atom": -1.927, "band_gap_eV": 3.02, "least_direct_gap_eV": 3.02, "magnetic_order": "none"}, "measured": ["Measured at 298 K: a = 13.728 Å, b = 6.041 Å and c = 8.632 Å (Kim et al., Inorganic Chemistry, 2014; COD 4341955). The relaxed volume is 0.4% larger. In the measured cell, the relaxed fractional coordinates put every atom within 0.06 Å of its measured place."], "notes_on_the_results": {"notes": ["Relaxed RbY(TeO₃)₂: space group Pnma, 40 atoms in the primitive cell, 17.97 Å³ per atom, 4.86 g/cm³", "Neighbours: Rb has 10 O (8 at 2.93 to 3.11 and 2 at 3.49 Å). Y has 6 O (1 at 2.25, 2 at 2.26 and 3 at 2.28 Å) [YO₆ octahedron]. Te1 and Te2 have 3 O at 1.88 to 1.90 Å [TeO₃ trigonal pyramid]. O1 and O3 have 1 Te at 1.88 to 1.90 Å, 1 Y at 2.26 to 2.28 Å and 2 Rb at 2.93 to 3.11 Å. O2 has 1 Te at 1.89 Å and 1 Y at 2.25 Å. O4 has 1 Te at 1.88 Å, 1 Y at 2.28 Å and 2 Rb at 3.05 and 3.49 Å. The shortest Rb–Te distance is 3.79 Å and Rb–Y 3.92 Å.", "Formation energy: −1.927 eV per atom, from bcc Rb (space group Im-3m), hcp Y (space group P6_3/mmc), trigonal Te (space group P3_121) and O₂ molecules.", "Magnetism: no moments survive from a start with parallel spins.", "Band gap (PBE+D3): 3.02 eV, direct, at Γ."]}, "run_times": {"this_calculation": ["The learned potential PET-MAD, first guess at the structure, which DFT may not use (40 atoms): 11 s on 4 vCPUs (Intel Xeon).", "PBE+D3 single point (40 atoms, 12 k-points, spin-polarised): 23 s on 4 vCPUs (AMD EPYC).", "PBE+D3 single point (40 atoms, 60 k-points): 10 s on 16 vCPUs (AMD EPYC).", "PBE+D3 relaxation (40 atoms, 12 k-points, 6 steps): 13 s on 16 vCPUs (AMD EPYC).", "PBE+D3 single point with band energies (40 atoms, 12 k-points, bands at 80 k-points): 23 s on 16 vCPUs (AMD EPYC).", "PBE+D3 single point with band energies (40 atoms, 12 k-points, bands at 7 k-points): 39 s on 4 vCPUs (Intel Xeon).", "s-dftd3, D3 dispersion energies at several volumes (40 atoms): 1 s on 4 vCPUs (Intel Xeon).", "Together these used 17 vCPU-minutes."]}}